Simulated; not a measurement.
{"formula": "V0.5La0.5Pd3", "space_group": "Pm-3m", "property": "random alloy", "of": {"alloy": "V1-xLaxPd3", "x": 0.5}, "method": {"name": "r²SCAN on a special quasirandom cell of 64 atoms, at 0 K and without the entropy of mixing", "program": "The DFT code, and icet 4.0 for the arrangement", "known_error": "We have no test on such alloys, and in our tests on eight alloys of two metals, the mixing energy missed the measured or fitted one by 17 meV per atom on average, and by 48 in Cu–Au."}, "notes": ["In our tests on metals, r²SCAN made strong magnets' moments 14% too large on average, and gave moments to many that have no magnetic order, which can also shift a mixing energy.", "The distances are means over each shared site's 12 nearest atoms."], "values": {"mixing_energy_meV_per_atom": 34.0, "interaction_parameter_eV_per_shared_site": 0.544, "formation_energy_eV_per_atom": -0.513, "net_spin_moment_μB_per_atom": null, "mean_sizes_of_spin_moments_in_atomic_spheres_μB": {"V": 1.94}, "density_g_per_cm3": 10.35, "volume_Å3_per_atom": 16.61, "volume_above_vegards_law_percent": 0.8, "mean_nearest_neighbour_distances_Å": {"V–Pd": 2.8, "La–Pd": 2.93}}, "structure": {"cell": {"a": 4.05}, "sites": [[{"V": 0.5, "La": 0.5}, "1a", 0, 0, 0], ["Pd", "3c", 0, 0.5, 0.5]], "relaxed_in": "r²SCAN", "starting_structure": "one between the relaxed VPd3 and LaPd3, both begun in the structure of VPd3, which is a calculated one from the Materials Project"}, "ground_state": {"method": "r²SCAN", "program": "dft", "energy_above_hull_meV_per_atom": 36}, "notes_on_the_results": {"notes": ["The mixing energy takes the end members on their usual meshes, and would be 33.4 meV per atom with them on the cell's own k-points. In our tests on small cells of metals, the k-points left errors of up to 4 meV per atom in the mixing energy.", "The cell's spins were started in the antiferromagnetic order that was found for VPd3. No other start was tried, so a lower state may exist, and a real alloy's spins may be disordered. The mixing energy is taken from each end member's own lowest state, which for LaPd3 has no moments.", "The structure is the supercell's average, in VPd3's symmetry, and the atoms lie up to 0.18 Å from its sites. A learned potential took the relaxation's first steps, and DFT finished it.", "The formation energy is relative to double hcp La, bcc V and fcc Pd (ferromagnetic in r²SCAN, unlike the real metal; the moments lower that metal by about 10 meV per Pd atom).", "The cell's net moment of 0.01 μB per atom doesn't count as a value, since it may depend on this one arrangement, and on how its spins were started."]}, "run_times": {"this_property": ["r²SCAN single point, 8 runs: from 4 s (4 atoms, 686 k-points, light settings) to 16 s (8 atoms, 432 k-points, spin-polarised, light settings) on 4 vCPUs (AMD EPYC), summing to 77 s.", "r²SCAN relaxation (4 atoms, 686 k-points, spin-polarised, 4 steps): 9 s on 4 vCPUs (AMD EPYC).", "r²SCAN relaxation (4 atoms, 3,456 k-points, spin-polarised, 4 steps): 9 s on 16 vCPUs (AMD EPYC).", "r²SCAN single point with band energies (8 atoms, 9×9×9 k-mesh, bands at 72 k-points, spin-polarised): 21 s on 4 vCPUs (AMD EPYC).", "The learned potential PET-MAD, first guess at the structure, which DFT may not use (4 atoms): 11 s on 4 vCPUs (AMD EPYC).", "r²SCAN single point, 6 runs: from 6 s (4 atoms, 686 k-points, light settings) to 22 s (8 atoms, 864 k-points, spin-polarised) on 4 vCPUs (Intel Xeon), summing to 68 s.", "r²SCAN single point (64 atoms, 108 k-points, spin-polarised): 26 min on 16 vCPUs (Intel Xeon).", "r²SCAN relaxation, 2 runs (4 atoms, 4 steps): 11 s (500 k-points) and 20 s (2,916 k-points) on 4 vCPUs (Intel Xeon).", "r²SCAN relaxation (64 atoms, 48 k-points, spin-polarised, 5 steps): 32 min on 16 vCPUs (Intel Xeon).", "r²SCAN single point with band energies (4 atoms, 686 k-points, bands at 118 k-points): 10 s on 4 vCPUs (Intel Xeon).", "The learned potential PET-OMat, relaxations of the shaken end members, with the choice of their supercell (64 atoms): 29 s on 4 vCPUs (AMD EPYC).", "icet and the learned potential PET-OMat, search for a special quasirandom structure, and its relaxation to start DFT from (64 atoms): 36 s on 4 vCPUs (AMD EPYC).", "Together these used 16 vCPU-hours.", "Its runs, timed or not, include those on its pure end members."]}}